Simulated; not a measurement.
{"formula": "NaRu2O4", "space_group": "Pnma", "property": "magnetic moments under pressure", "method": {"name": "r²SCAN, from cells of slightly less and more volume with the shape and atoms relaxed, at 0 K", "program": "dft", "known_error": "In our tests of r²SCAN on three strongly magnetic metals, the net moment's fall with pressure was within 12% of the measured one in two of them, but three times too small in YFe₂, and in 29 crystals whose d ln m/d ln V was 1 or more, another meta-GGA found no magnetic order in half, and typically differed by a factor of two in the rest."}, "notes": ["The remaining notes are on the crystal's structure and ground state.", "Without a U, r²SCAN can turn an insulating oxide or halide with moments into a metal.", "r²SCAN can give a metal moments that are too large, or that the real one lacks, and can choose the wrong order."], "caution": "The crystal's structure or ground state is in some doubt; see the notes after the results.", "structure": {"cell": {"a": 9.261, "b": 2.933, "c": 10.944}, "sites": [["Na", "4c", 0.2406, 0.25, 0.1538], ["Ru", "4c", 0.0602, 0.25, 0.3835], ["Ru", "4c", 0.0855, 0.25, 0.8949], ["O", "4c", 0.0832, 0.25, 0.5676], ["O", "4c", 0.2942, 0.25, 0.843], ["O", "4c", 0.3879, 0.25, 0.5232], ["O", "4c", 0.476, 0.25, 0.2814]], "relaxed_in": "r²SCAN", "starting_structure": "a calculated one from the Materials Project"}, "values": {"log_moment_slope_with_log_volume": 0.55, "hydrostatic_bulk_modulus_GPa": 174}, "ground_state": {"method": "r²SCAN", "program": "dft", "energy_above_hull_meV_per_atom": 6, "magnetic_order": "antiferromagnetic"}, "notes_on_the_results": {"notes": ["With 2% less and more volume (steps of 0.02 in ln V), and the shape and atoms relaxed, in the same magnetic order, the pressure changes by +3.62 and −3.33 GPa, which is a bulk modulus of 174 GPa. Each 1% of volume changes a by 0.38%, b by 0.35% and c by 0.27%.", "The integral of the spin density's size, which is 0.34 μB per atom, changes by −1.13% when squeezed and by +1.07% when stretched, so d ln m/d ln V is 0.55.", "The remaining notes are on the crystal's structure and ground state.", "Learned potentials relaxed some other structures of this formula and put them higher, and DFT didn't calculate them, so one may still be lower.", "The ground state leaves out spin–orbit coupling, which is strong on Ru, and can change or remove the moments, and with them the order and any gap."]}, "run_times": {"this_property": ["r²SCAN relaxation in a fixed cell, 6 runs (28 atoms, 288 k-points, spin-polarised): from 69 s (2 steps) to 4.1 min (4 steps) on 16 vCPUs, summing to 15 min."]}}